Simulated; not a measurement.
{"formula": "Ba3Ni4Ge4", "space_group": "Immm", "property": "electric field gradients and quadrupole couplings", "method": {"name": "r²SCAN", "program": "our DFT code", "known_error": "In our tests on 74 crystals, 83 quadrupole couplings of various elements lay typically 10% from the measured ones, and within 25% four times in five, though small ones can be far off."}, "notes": ["The gradients are for atoms at rest. Vzz is the tensor's principal value of largest size. A coupling is the size of eQVzz/h, for the isotope's tabulated quadrupole moment Q (Stone, IAEA, INDC(NDS)-0833, 2021). A site's number counts its element's sites in the structure's order."], "caution": "Some of these results are doubtful; see the notes after them.", "values": {"sites": {"Ba1": {"Vzz_1e21_V_per_m2": 11.1, "asymmetry": 0.71, "Vzz_axis": "along c", "isotope": "137Ba", "quadrupole_coupling_size_MHz": 63.3, "highest_NQR_line_MHz": 34.2}, "Ba2": {"Vzz_1e21_V_per_m2": 9.9, "asymmetry": 0.58, "Vzz_axis": "along a", "isotope": "137Ba", "quadrupole_coupling_size_MHz": 56.5, "highest_NQR_line_MHz": 29.8}, "Ni1": {"Vzz_1e21_V_per_m2": 1.49, "asymmetry": 0.77, "isotope": "61Ni", "quadrupole_coupling_size_MHz": 5.84, "highest_NQR_line_MHz": 3.19}, "Ni2": {"Vzz_1e21_V_per_m2": 3.72, "asymmetry": 0.15, "isotope": "61Ni", "quadrupole_coupling_size_MHz": 14.6, "highest_NQR_line_MHz": 7.31}, "Ge1": {"Vzz_1e21_V_per_m2": 3.76, "asymmetry": 0.67, "isotope": "73Ge", "quadrupole_coupling_size_MHz": 17.8, "highest_NQR_line_MHz": 2.86}, "Ge2": {"Vzz_1e21_V_per_m2": 3.62, "asymmetry": 0.6, "isotope": "73Ge", "quadrupole_coupling_size_MHz": 17.2, "highest_NQR_line_MHz": 2.77}}}, "structure": {"cell": {"a": 4.255, "b": 4.624, "c": 24.258}, "sites": [["Ba", "2a", 0, 0, 0], ["Ba", "4j", 0.5, 0, 0.1489], ["Ni", "4i", 0, 0, 0.2482], ["Ni", "4j", 0.5, 0, 0.3968], ["Ge", "4i", 0, 0, 0.4477], ["Ge", "4j", 0.5, 0, 0.2936]], "relaxed_in": "r²SCAN", "starting_structure": "a guess, made by putting other elements into a known structure and scaling its cell"}, "ground_state": {"method": "r²SCAN", "program": "our DFT code", "energy_above_hull_meV_per_atom": 159, "magnetic_order": "none"}, "notes_on_the_results": {"notes": ["The gradient at Ni1 and Ni2 is less sure than the known error says. In our repeats of gradients over 0.3 × 10²¹ V/m² that passed our other checks, our DFT code's and VASP's sizes differed by over a quarter at 17 of 48 sites of Ni and 12 of 44 of Ir, against 4% of all others.", "At Ni1, Ni2, Ge1 and Ge2, a coarser mesh of k-points may change the gradient by up to a quarter, or by 0.04 × 10²¹ V/m² where it is small."]}, "run_times": {"this_property": ["Our DFT code, r²SCAN single point with electric field gradients, 2 runs (11 atoms): 16 s (432 k-points) and 22 s (800 k-points) on 16 vCPUs (AMD EPYC)."]}}